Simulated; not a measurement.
{"property": "capture of carriers at a defect's level", "host": "diamond", "formula": "C", "space_group": "Fd-3m", "defect": "S on a site of C next to a vacancy of C", "symbol": "S_C–v_C", "level": "(0/-1)", "series": ["Capture at the levels of S_C–v_C in diamond", "Capture at the (0/-1) level of S_C in diamond, alone and with a neighbouring defect", "Capture at the (0/-1) level of v_C in diamond, alone and with a neighbouring defect"], "method": "Every value is calculated by DFT, and not measured, in our plane-wave PAW DFT code. Each is under its method's name: the screened hybrid HSE06; DD-r²SCAN, which is r²SCAN with a share of 1/ε∞ = 0.173 of unscreened exact exchange; the middle-range hybrid HISS; or plain r²SCAN, whose gap is too narrow. The cell has 216 sites, on r²SCAN's lattice, with a shifted 2×2×2 k-mesh and smooth cutoffs centred on 390 eV (HSE06, DD-r²SCAN, HISS and r²SCAN). Each charge's start came from a search of many sites, shapes and spins in r²SCAN and HSE06, on an earlier build. HSE06 relaxed those starts. To find two states that a downhill path joins, one charge's structure is then given the other charge and relaxed. Each method relaxed both states at those spins, and followed each along the line through the minima, with closed shells kept unpolarised. Lower electronic states were searched for at both minima's structures, and not at the other points. The points take a looser SCF tolerance than the default, which moved a test's energy by under 0.2 meV. Where the carrier leaves its orbital on the defect, the difference of the two curves is extended as a straight line. Levels have Kumagai and Oba's correction (Phys. Rev. B 89, 195205), and count from that method's own band edges. Cross-sections follow Alkauskas, Yan and Van de Walle (Phys. Rev. B 90, 075202), on each method's anharmonic curves. All take HSE06's electron–phonon coupling with the bands within 26 meV of the edge, uncorrected for the cell's charge, and a point charge's Sommerfeld factor at HSE06's harmonic mean mass. That analysis is by our own code. There is no spin–orbit coupling, dispersion term, vibrational entropy or narrowing of the gap by vibrations.", "lab_check": {"result": "This kind missed most of the marks that were set before it was compared with measurements. Only its levels passed. The figures are HSE06's, mostly for Si, Ge and GaN, and no gate oxide or silicon nitride was checked.", "levels": "Passed in HSE06 and DD-r²SCAN, and missed in the other two. 55 of 57 were found, and missed by 0.13 eV on average (10% of the gap), and by up to 0.67. DD-r²SCAN's missed by 0.13, HISS's by 0.18 and r²SCAN's by 0.28. Differences within a host missed by 0.14 eV, which is 90% of their mean size, though those over 0.2 eV had the right sign in 93% of pairs. The only three in oxides (Ga₂O₃ and ZnO) were all about 0.4 eV too shallow (34 to 71% of their depth). HSE06's gaps of GaN and AlN are 8% too narrow, and the other hybrids' 5 to 16% too wide. Oxides' gaps may be further off.", "relaxation_energies": "Missed. 20 were too large by 0.17 eV on average (53% of the measured mean), as an offset and not a factor, and the other hybrids' were larger still. In GaN about 0.07 eV of that comes from how the measured ones are defined. Changes within a host were good to 28%, and those over 0.1 eV had the right sign in 96% of pairs. Ten phonon energies were 37% too low, largely as they leave out the ions beyond the cell.", "light": "Missed. All 16 energies were too low, by 0.45 eV on average (17%; DD-r²SCAN's missed by 12% and HISS's by 11%) and by up to 1.3 in ZnO, though changes over 0.2 eV within a host all had the right sign. Ten widths in GaN were within 11% on average, but their order was unreliable.", "cross_sections": "Missed badly. 30 of 44 got a value. The 16 that release under three times their relaxation energy were off by a median factor of 10, and by up to 10⁵. The other 14 were off by a median factor of about 6,000, and by up to 10¹⁰ or more, nearly all too low, as were all 7 at attractive centres.", "barriers": "Missed. The cross-sections' own had a value for only 11, which missed by 0.02 eV on average, or as much as their size. Of the 16 classical barriers on the curves, 8 were under 0.1 eV, and the rest were 0.12 to 2.3 eV. So a high barrier or a small cross-section here doesn't show that the real capture is slow."}, "known_error": "A random sample, of 69 levels of 25 defects, was repeated in HSE06 in a cell about twice as large, at one k-point. In gaps over 2 eV the levels moved by 0.3% of the gap on average, the relaxation energies by 1.5% of their mean and the barriers by 5% of theirs. In narrower gaps those were 1.3%, 7% and 27%, the last mostly in a few cases. Cross-sections typically moved under twofold, but at worst by over 10⁵ (in Ge). By the later, fuller set of those repeats, about one in nine distances between the minima, and one in seven Huang–Rhys factors, moved by 10% or more. Searching 26 crossings in all coordinates changed their barriers by about 20% of their mean, and lowered 5 by over 0.1 eV. In a small cell, VASP's HSE06 repeated 172 sums of the two relaxation energies to 0.3% of their mean in the wider gaps, and to 0.5% in the narrower. In one more it ended in another electronic state, and was 55% higher. A barrier that rests on an extended curve is rough. Searching 61 defects again, with three times the random moves, found a lower state at 7 of their 183 stable charges (4%).", "definitions": "Q is the mass-weighted distance along the straight line from the higher charge's minimum (x = 0) to the lower's (x = 1). A charge's relaxation energy is its energy at the other's structure above its own minimum. Its phonon energy is from the cell's curvature along Q about that minimum, and its Huang–Rhys factor counts the phonons in its relaxation. A barrier on the curves is the least classical energy at which the two states meet, with the carrier at its band's edge. Tunnelling or a crossing off the line can make a real activation energy far lower, and a repulsive centre's field adds to it. Marcus's is (released − λ)²/4λ, for the mean relaxation energy λ, where the two are within twofold. A capture is inverted if it releases more than the final charge's relaxation energy. Light's energies are vertical ones, between the level and that band's edge. They're given where they lie in the gap and both charges keep the carrier on the defect, and don't show that it glows. A width is at half height, for a Gaussian. It takes one vibration along the line for all those in the cell, and so is narrower than they would give wherever soft and stiff ones both take part. A cross-section is for direct capture by many phonons alone, into one final structure, and is the coefficient over √(3kT/m), with the density-of-states mass. It leaves out capture through excited or hydrogen-like states, other vibrations, Auger capture and light, so a real one can be far larger. The carrier is taken to be in its band, though many oxides trap holes by themselves. A host's atom between the sites, with an empty site beside it, has sometimes just swung aside by about 1 Å, with its bonds whole. A small v is a vacancy.", "band_gap_eV": {"HSE06": 5.29, "DD-r²SCAN": 5.59, "HISS": 6.02, "r²SCAN": 4.36}, "level_above_valence_band_eV": {"HSE06": 3.64, "DD-r²SCAN": 3.75, "HISS": 4.16, "r²SCAN": 3.03}, "distance_between_the_minima_u½Å": {"HSE06": 0.46, "DD-r²SCAN": 0.46, "HISS": 0.47, "r²SCAN": 0.45}, "longest_move_of_an_atom_Å": {"HSE06": 0.04, "DD-r²SCAN": 0.04, "HISS": 0.05, "r²SCAN": 0.04}, "states": [{"charge": 0, "net_spin_μB": 0, "structure_in_HSE06": "One S lies about midway between a 4-fold site of C and a 4-fold site of C, both empty, with 6 C at 1.94 Å.", "relaxation_energy_eV": {"HSE06": 0.21, "DD-r²SCAN": 0.22, "HISS": 0.23, "r²SCAN": 0.2}, "phonon_energy_meV": {"HSE06": 91, "DD-r²SCAN": 92, "HISS": 93, "r²SCAN": 91}, "Huang_Rhys_factor": {"HSE06": 2.3, "DD-r²SCAN": 2.3, "HISS": 2.5, "r²SCAN": 2.2}}, {"charge": -1, "net_spin_μB": 1, "relaxation_energy_eV": {"HSE06": 0.21, "DD-r²SCAN": 0.22, "HISS": 0.23, "r²SCAN": 0.2}, "phonon_energy_meV": {"HSE06": 91, "DD-r²SCAN": 92, "HISS": 93, "r²SCAN": 91}, "Huang_Rhys_factor": {"HSE06": 2.3, "DD-r²SCAN": 2.3, "HISS": 2.5, "r²SCAN": 2.1}}], "electron_capture": {"reaction": "S_C–v_C(0) + e⁻ → S_C–v_C(-1)", "centre": "neutral", "energy_released_eV": {"HSE06": 1.65, "DD-r²SCAN": 1.84, "HISS": 1.86, "r²SCAN": 1.33}, "barrier_on_the_curves_eV": {"HSE06": "over 2.5", "DD-r²SCAN": "over 2.5", "HISS": "over 2.5"}, "Marcus's_barrier_eV": {"HSE06": 2.44, "DD-r²SCAN": "over 2.5", "HISS": "over 2.5", "r²SCAN": 1.64}, "emitted_light_eV": {"HSE06": 1.44, "DD-r²SCAN": 1.62, "HISS": 1.63, "r²SCAN": 1.14}, "its_width_at_0_K_eV": {"HSE06": 0.33, "DD-r²SCAN": 0.33, "HISS": 0.35, "r²SCAN": 0.31}, "absorbed_light_that_frees_the_carrier_eV": {"HSE06": 1.86, "DD-r²SCAN": 2.06, "HISS": 2.09, "r²SCAN": 1.53}, "doubts_on_the_cross_section": "In HSE06 the capture releases over three times its relaxation energy, where one vibration gives far too little, and other routes usually take over.", "direct_multiphonon_cross_section_at_300_K_cm²": {"HSE06": 2.7e-24, "DD-r²SCAN": "under 1e-24", "HISS": "under 1e-24", "r²SCAN": 7.6e-22}, "in_HSE06": {"coupling_eV_per_u½Å": 0.038, "coupling_taken_at": "S_C–v_C(-1)", "Sommerfeld_factor_at_300_K": 1.0, "coefficient_at_300_K_cm³_per_s": 4.5e-17, "cross_section_cm²": {"150 K": 2.6e-24, "450 K": 5.3e-24}, "its_activation_energy_near_300_K_eV": 0.02}}, "hole_capture": {"reaction": "S_C–v_C(-1) + h⁺ → S_C–v_C(0)", "centre": "attractive", "energy_released_eV": {"HSE06": 3.64, "DD-r²SCAN": 3.75, "HISS": 4.16, "r²SCAN": 3.03}, "barrier_on_the_curves_eV": {"HSE06": "over 2.5", "DD-r²SCAN": "over 2.5", "HISS": "over 2.5", "r²SCAN": "over 2.5"}, "Marcus's_barrier_eV": {"HSE06": "over 2.5", "DD-r²SCAN": "over 2.5", "HISS": "over 2.5", "r²SCAN": "over 2.5"}, "emitted_light_eV": {"HSE06": 3.43, "DD-r²SCAN": 3.53, "HISS": 3.92, "r²SCAN": 2.83}, "its_width_at_0_K_eV": {"HSE06": 0.33, "DD-r²SCAN": 0.33, "HISS": 0.34, "r²SCAN": 0.31}, "absorbed_light_that_frees_the_carrier_eV": {"HSE06": 3.86, "DD-r²SCAN": 3.96, "HISS": 4.39, "r²SCAN": 3.22}, "doubts_on_the_cross_section": "In HSE06 the capture releases over three times its relaxation energy, where one vibration gives far too little, and other routes usually take over. An attractive centre often captures much faster through its hydrogen-like states.", "direct_multiphonon_cross_section_at_300_K_cm²": {"HSE06": "under 1e-24", "DD-r²SCAN": "under 1e-24", "HISS": "under 1e-24", "r²SCAN": "under 1e-24"}, "in_HSE06": {"coupling_eV_per_u½Å": 0.0081, "coupling_taken_at": "S_C–v_C(0)", "Sommerfeld_factor_at_300_K": 16.0}}, "agreement_between_methods": {"the_level_lies": {"in the gap's upper half": "HSE06, DD-r²SCAN, HISS and r²SCAN"}, "the_lower_barrier_on_the_curves_is": {"neither, within 0.05 eV or both too high": "HSE06, DD-r²SCAN and HISS", "the electron's": "r²SCAN"}, "the_electron's_capture_is": {"inverted": "HSE06, DD-r²SCAN, HISS and r²SCAN"}, "the_hole's_capture_is": {"inverted": "HSE06, DD-r²SCAN, HISS and r²SCAN"}, "range_of_λ_among_the_hybrids_as_percent_of_its_mean": 9}, "atoms_in_HSE06": {"orbital_that_takes_the_carrier": "By Löwdin's projections at x = 0.5 and one k-point, which can make like atoms differ, it has 24% on S1 (mostly s), 8% on C6 (mostly p), 8% on C4 (mostly p), 8% on C3 (mostly p), 8% on C2 (mostly p) and 8% on C5 (mostly p), and 5% on the half of the atoms that is furthest from the defect.", "bonds_and_near_distances_that_change_most_Å_from_0_to_-1": ["C6–S1 1.943 → 1.974", "C5–S1 1.943 → 1.974", "C3–S1 1.943 → 1.974", "C4–S1 1.943 → 1.974", "C2–S1 1.943 → 1.974", "C1–S1 1.943 → 1.974"], "columns": "atom | place at x = 0, in Å from the defect's middle | move to x = 1, in Å | moments at x = 0 and 1, in μB", "nearest_atoms": ["S1 | 0.00 0.00 0.00 | 0.00 0.00 0.00 | 0.00 0.18", "C1 | -1.31 -0.56 -1.31 | -0.03 0.02 -0.03 | 0.00 0.07", "C2 | -1.31 1.31 0.56 | -0.03 0.03 -0.02 | 0.00 0.07", "C3 | 1.31 -1.31 -0.56 | 0.03 -0.03 0.02 | 0.00 0.07", "C4 | -0.56 -1.31 1.31 | 0.02 -0.03 0.03 | 0.00 0.07", "C5 | 0.56 1.31 -1.31 | -0.02 0.03 -0.03 | 0.00 0.07", "C6 | 1.31 0.56 1.31 | 0.03 -0.02 0.03 | 0.00 0.07"]}, "curves_in_HSE06": {"columns": "x | Q in u½Å | the cell's energy in eV above its own minimum, of S_C–v_C(0) | of S_C–v_C(-1). Brackets mark a point that the curve leaves out, as one charge's electrons are changing their state there or before it, and a dash one that wasn't obtained.", "points": ["-3.45 | -1.60 | 2.603 | 4.172", "-2.54 | -1.18 | 1.403 | 2.648", "-1.67 | -0.77 | 0.602 | 1.508", "-0.81 | -0.37 | 0.141 | 0.694", "0.00 | 0.00 | 0.000 | 0.212", "0.25 | 0.12 | 0.013 | 0.119", "0.50 | 0.23 | 0.053 | 0.053", "0.75 | 0.35 | 0.120 | 0.013", "1.00 | 0.46 | 0.213 | 0.000", "1.81 | 0.84 | 0.695 | 0.140", "2.68 | 1.24 | 1.513 | 0.601", "3.55 | 1.64 | 2.662 | 1.402", "4.47 | 2.07 | 4.209 | 2.603"]}, "host_crystal": {"primitive_cell_Å": ["0.0000 1.7799 -1.7799", "-1.7799 -1.7799 0.0000", "0.0000 1.7799 1.7799"], "supercell_matrix": [[-3, 0, 3], [-3, 0, -3], [-3, -6, -3]], "nearest_image_Å": 10.7, "means_over_directions_in_r²SCAN": {"optical_permittivity": 5.78, "static_permittivity": 5.78}, "masses_of_one_band_and_valley_in_HSE06": {"electron": {"density_of_states": 0.48, "harmonic_mean": 0.37}, "hole": {"density_of_states": 0.61, "harmonic_mean": 0.33}}}, "run_times": ["HSE06 relaxation and search for lower electronic states in our DFT code, 3 runs (215 atoms): 19 to 25 s each on one H100.", "HSE06 in our DFT code: both charges' relaxations, the points of both curves, and the searches for lower electronic states (215 atoms): 150 s on one H100.", "HSE06 relaxation of the perfect supercell, and band edges in the primitive cell, in our DFT code (216 atoms): 9 s on one H200.", "HSE06 electron–phonon couplings with the band edges in our DFT code (215 atoms): 107 s on one H100.", "DD-r²SCAN in our DFT code: both charges' relaxations, the points of both curves, and the searches for lower electronic states (215 atoms): 168 s on one H100.", "DD-r²SCAN relaxation of the perfect supercell, and band edges in the primitive cell, in our DFT code (216 atoms): 15 s on one H200.", "HISS in our DFT code: both charges' relaxations, the points of both curves, and the searches for lower electronic states (215 atoms): 178 s on one H100.", "HISS relaxation of the perfect supercell, and band edges in the primitive cell, in our DFT code (216 atoms): 27 s on one H200.", "r²SCAN in our DFT code: both charges' relaxations, the points of both curves, and the searches for lower electronic states (215 atoms): 744 s on 32 vCPUs (AMD EPYC 9755).", "r²SCAN relaxation of the perfect supercell, and band edges in the primitive cell, in our DFT code (216 atoms): 27 s on 32 vCPUs (Intel Xeon)."]}